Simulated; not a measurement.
{"formula": "Cu2MgAsSe4", "space_group": "I-42m", "property": "orbital make-up of the electronic states", "method": {"name": "r²SCAN, with Löwdin's projections of the states", "program": "our DFT code", "known_error": "In our tests on 61 crystals, our DFT code and VASP agreed within 0.05 eV on a centre and 1 point on a share nine times in ten, but another choice of orbitals often changes a share by 10 to 60% of itself, and typically moves a centre by 0.1 eV, or by 0.3 for an early metal's d and 0.7 for a metal's p."}, "notes": ["Our DFT code projects the states on free atoms' orbitals, made orthogonal by Löwdin's method, and our own script averages over energy, so counts and shares are approximate.", "A shell's centre is the mean energy of the middle 80% of its filled states, over all its element's atoms, and its marks are the means around their 10% and 90% points. Its count includes its share of the bonds, so a formally empty shell has one too.", "Energies are from the Fermi level, and states are counted down to −12 eV, or −17 for As 4s, As 4p and Se 4p. A shell may have gaps between its marks, so its centre is a mean and needn't be a level. Weight in a distant band can pull a mark far out, and the centre too.", "Densities of states are of both spins, and are converged to about 5%, except beside narrow peaks and in dips. Those at the Fermi level are averaged over about 0.1 eV, so beside a steep edge they take in its tail.", "The rest of the states lies in shells that aren't named, such as most elements' outer s, or in no orbital, as between the atoms. Most metals' empty p shells aren't projected on, so their neighbours' counts and shares take in part of that weight.", "These states are calculated without spin–orbit coupling, which would split Se 4p."], "values": {"filled_shells": {"Cu 3d": {"electrons_per_atom": 9.7, "centre_eV": -2.29, "lower_mark_eV": -3.9, "upper_mark_eV": -1.1}, "As 4s": {"electrons_per_atom": 1.8, "centre_eV": -11.43, "lower_mark_eV": -15.0, "upper_mark_eV": -3.4}, "As 4p": {"electrons_per_atom": 2.8, "centre_eV": null, "lower_mark_eV": null, "upper_mark_eV": -2.1}, "Se 4p": {"electrons_per_atom": 4.8, "centre_eV": -3.64, "lower_mark_eV": -5.5, "upper_mark_eV": -0.9}}, "states_at_the_fermi_level_per_eV_per_atom": 0.42, "mean_states_per_eV_per_atom_in_ranges_from_the_fermi_level": {"−1.5 to 0 eV": 0.64, "−0.3 to 0 eV": 0.33, "0 to 0.3 eV": 0.42, "0 to 1.5 eV": 0.12}, "shares_at_the_fermi_level_percent": {"Se 4p": 65, "Cu 3d": 18, "As 4s": 11, "As 4p": 1, "the rest": 4}, "states_at_the_fermi_level_per_eV_per_atom_of_its_element": {"Cu 3d": 0.31, "As 4s": 0.38, "As 4p": 0.039, "Se 4p": 0.54}}, "structure": {"cell": {"a": 5.756, "c": 11.331}, "sites": [["Cu", "4d", 0, 0.5, 0.25], ["Mg", "2a", 0, 0, 0], ["As", "2b", 0, 0, 0.5], ["Se", "8i", 0.2455, 0.2455, 0.3628]], "relaxed_in": "r²SCAN", "starting_structure": "a calculated one from the Alexandria database"}, "ground_state": {"method": "r²SCAN", "program": "our DFT code", "energy_above_hull_meV_per_atom": 86, "magnetic_order": "none"}, "notes_on_the_results": {"notes": ["Part of As 4p lies far down, among the s bands, which pull its lower mark down to −11.4 eV, and can pull its centre too, which comes out at −5.18 eV, so neither is given as a value.", "Within 1.5 eV of the Fermi level the density of states, per eV and atom and averaged over about 0.1 eV, is highest (1.13) at the lower end of that range. Unaveraged, it is under 0.002, as in a gap or a very light band, from about +0.28 to +1.13 eV."]}, "run_times": {"this_property": ["Our DFT code, r²SCAN single point with density of states (8 atoms, 7×7×7 k-mesh, 13×13×13 k-mesh for the density of states): 28 s on 16 vCPUs (AMD EPYC)."]}}